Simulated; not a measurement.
{"formula": "In6S7", "space_group": "P2_1/m", "property": "vacancy", "of": {"defect": "In vacancy", "site": ["In", "2e", 0.4719, 0.25, 0.7768], "charge": 0}, "method": {"name": "r²SCAN supercell, relaxed in a fixed cell", "program": "dft", "known_error": "In 25 pure metals the vacancy's energy was 0.3 eV from the measured one on average and up to 1.1 eV off, and five vacancies other than O's in compounds with a gap were 0.2 to 1.1 eV too low; no alloy or metallic compound was checked, and of magnetic compounds only two oxides, whose O vacancies were 0.3 and 0.9 eV too high."}, "notes": ["It is in a supercell of 78 atoms that repeats every 10.0 Å.", "In the compound the chemical potential of In is at most its element's, and wherever it is lower, the vacancy costs less by as much.", "This functional tends to spread holes that may really be localised, with a distortion and a deep level, and no starting structure was made to localise a single one.", "Only the neutral defect was calculated, though in a crystal with a gap a charged one may cost less.", "An element's sites are numbered in the order in which the structure lists them."], "caution": "Some of these results are doubtful; see the notes after them.", "values": {"formation_energy_with_its_atom_put_in_its_element_eV": 0.42, "the_same_with_no_atom_moved_eV": 0.51, "element_as": "tetragonal In (space group I4/mmm)", "change_of_net_moment_muB": null}, "structure": {"cell": {"a": 9.168, "b": 3.906, "c": 17.39, "beta": 101.98}, "sites": [["In", "2e", 0.0239, 0.25, 0.1035], ["In", "2e", 0.0711, 0.25, 0.6238], ["In", "2e", 0.327, 0.25, 0.9689], ["In", "2e", 0.4719, 0.25, 0.7768], ["In", "2e", 0.6442, 0.25, 0.4531], ["In", "2e", 0.8172, 0.25, 0.6875], ["S", "2e", 0.1163, 0.25, 0.8485], ["S", "2e", 0.1671, 0.25, 0.4971], ["S", "2e", 0.2381, 0.25, 0.2286], ["S", "2e", 0.537, 0.25, 0.0894], ["S", "2e", 0.5583, 0.25, 0.5898], ["S", "2e", 0.7511, 0.25, 0.324], ["S", "2e", 0.8313, 0.25, 0.9675]], "relaxed_in": "r²SCAN", "starting_structure": "a measured one from the Crystallography Open Database"}, "ground_state": {"method": "r²SCAN", "program": "dft", "energy_above_hull_meV_per_atom": 23, "magnetic_order": "none"}, "notes_on_the_results": {"notes": ["Of the sites that DFT relaxed, the cheapest is In4. In the unrelaxed cell, electrons or holes crowd the bands, for which our own rough estimate has taken 0.36 eV off. Without such corrections, relaxing gains 0.23 eV.", "Relaxing moves the nearest atoms: 7 S by between 0.10 Å inwards and 0.02 Å outwards.", "It has a moment of 0.35 μB. This cell's electrons don't divide between the spins in whole numbers, as a lone defect's would, so its moment is unsure. The crystal's gap in r²SCAN is 0.46 eV, and the vacancy leaves 1.0 holes in the valence band or near it. Electrons or holes crowd the band of so small a cell, and an estimate of that, 0.21 eV, has been taken off the energy. Even so, the vacancy's energy can lie 0.5 eV from a lone one's.", "A learned potential (PET-OMat) gave DFT its first guess, and found no other low minimum by pushing the atoms around this vacancy. Four further starting structures for DFT, on one of the sites, had a new bond between two of the vacancy's anions. Those gave no clearly lower form. In2 doesn't count, since in that potential a neighbour moves into the vacancy. Further sites were relaxed only with that potential, which puts In6, In1 and In5 higher, though it can misrank them, but can't rule out In3.", "The remaining notes are on the crystal's structure and ground state.", "In r²SCAN, a gap as narrow as this crystal's is often half the real one, or less."]}, "run_times": {"this_property": ["The learned potential PET-OMat, relaxations of a supercell with a vacancy (77 atoms, 6 defect positions): 1.7 min on 16 vCPUs (AMD EPYC).", "r²SCAN relaxation in a fixed cell, 11 runs (8 k-points): from 67 s (78 atoms, 7 steps) to 3.9 min (77 atoms, 9 steps) on 16 vCPUs, summing to 25 min.", "r²SCAN single point, 14 runs: from 18 s (26 atoms, 72 k-points) to 3.9 min (77 atoms, 8 k-points, spin-polarised) on 16 vCPUs, summing to 28 min.", "r²SCAN single point (26 atoms, 24 k-points): 23 s on 4 vCPUs (AMD EPYC).", "Together these used 14 vCPU-hours.", "Its runs, timed or not, include those on the perfect crystal, but not any shared ones behind its element's energy."]}}